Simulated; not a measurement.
{"formula": "CaMgAu5", "space_group": "I-4m2", "property": "plasma frequency and Fermi velocity", "method": {"name": "r²SCAN", "program": "The DFT code and BoltzTraP2 26.3.1", "known_error": "In our tests on 28 metals, its plasma frequencies missed the measured ones by 13% in the median and were mostly too high, most of all in the magnets Fe and FeSn, at 1.7 and 2.6 times the measured."}, "notes": ["BoltzTraP2 interpolated the bands from 943 irreducible k-points. The sums over the Fermi surface are at 300 K, without spin–orbit coupling. The plasma frequency is Drude's, unscreened. All electrons are taken to have one mean free path λ, which isn't calculated. Correlations that make electrons heavier are left out."], "structure": {"cell": {"a": 7.115, "c": 5.367}, "sites": [["Ca", "2a", 0, 0, 0], ["Mg", "2c", 0, 0.5, 0.25], ["Au", "2d", 0, 0.5, 0.75], ["Au", "8g", 0.3021, 0.3021, 0]], "relaxed_in": "r²SCAN", "starting_structure": "a calculated one, made by putting other elements into a structure from the Materials Project or the Crystallography Open Database and relaxing it with the learned potential PET-OMat"}, "values": {"plasma_frequency_eV": 5.08, "rms_fermi_velocity_1e5_m_per_s": 7.66, "resistivity_times_mean_free_path_1e-16_ohm_m2": 15.5, "lowest_plasma_frequency_eV": 4.85, "highest_plasma_frequency_eV": 5.19, "resistivity_times_mean_free_path_along_best_axis_1e-16_ohm_m2": 15.5, "resistivity_times_mean_free_path_along_worst_axis_1e-16_ohm_m2": 15.5}, "ground_state": {"method": "r²SCAN", "program": "dft", "energy_above_hull_meV_per_atom": 0, "magnetic_order": "none"}, "notes_on_the_results": {"notes": ["The plasma frequency is 5.19 eV in the ab plane and 4.85 along c, with a root mean square of 5.08. On their own k-mesh, these sums have 0.33 states per eV and atom at the Fermi level."]}, "run_times": {"this_property": ["r²SCAN single point with band energies, 2 runs (7 atoms, 320 k-points): 22 s (bands at 75 k-points) and 31 s (bands at 150 k-points) on 4 vCPUs (AMD EPYC).", "r²SCAN single point with band energies, 5 runs (7 atoms, 320 k-points): from 20 s (bands at 320 k-points) to 32 s (bands at 943 k-points) on 16 vCPUs (AMD EPYC), summing to 2.0 min.", "BoltzTraP2, band interpolation and Boltzmann transport, 4 runs (7 atoms): from 11 s (4 bands, 405 irreducible k-points) to 17 s (6 bands, 943 irreducible k-points) on 4 vCPUs, summing to 55 s.", "Together these used 40 vCPU-minutes."]}}